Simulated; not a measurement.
{"formula": "C7H12N12O4S", "space_group": "P-1", "property": "spin–orbit splittings at the band edges", "method": {"name": "r²SCAN with spin–orbit coupling", "program": "dft", "known_error": "In our tests on 11 semiconductors with no atom heavier than tellurium, r²SCAN's split-off energies were typically 5% under the measured ones (in Carrier and Wei, arXiv:cond-mat/0403409), while its gaps are usually too narrow, and its spin splittings have had only one test against measurement (Sakano et al., arXiv:1205.3005)."}, "notes": ["The bands, and so the gap, were made self-consistent with spin–orbit coupling, with no atom moved.", "The crystal has an inversion, which with time reversal keeps every level twofold, so no band's spins are split.", "Coordinates of k are in the reciprocal axes of the conventional cell.", "The remaining notes are on the crystal's structure and ground state.", "In a crystal of molecules, the gap in r²SCAN+rVV10 was typically 35 to 45% narrower than by G₀W₀ in our tests."], "values": {"r²SCAN_gap_without_the_coupling_eV": 2.73, "r²SCAN_gap_with_the_coupling_eV": 2.73, "valence_top_at": "zone-boundary point k = (0.5, 0, 0)", "conduction_bottom_at": "zone-boundary point k = (0, 0.5, 0)", "valence_spin_splitting_meV": 0, "valence_spin_splitting_coefficient_α_eV_Å": 0, "conduction_spin_splitting_meV": 0, "conduction_spin_splitting_coefficient_α_eV_Å": 0}, "structure": {"cell": {"a": 7.162, "b": 7.681, "c": 13.054, "alpha": 81.56, "beta": 86.93, "gamma": 78.13}, "sites": [["C", "2i", 0.0037, 0.2487, 0.0244], ["C", "2i", 0.0481, 0.7503, 0.0802], ["C", "2i", 0.0754, 0.8046, 0.8805], ["C", "2i", 0.179, 0.3047, 0.1466], ["C", "2i", 0.2053, 0.5321, 0.5502], ["C", "2i", 0.2366, 0.8877, 0.8551], ["C", "2i", 0.3294, 0.8233, 0.4487], ["H", "2i", 0.0117, 0.208, 0.2735], ["H", "2i", 0.0985, 0.4813, 0.6023], ["H", "2i", 0.2193, 0.4701, 0.4793], ["H", "2i", 0.2556, 0.365, 0.9887], ["H", "2i", 0.2519, 0.9151, 0.6889], ["H", "2i", 0.3019, 0.8614, 0.0713], ["H", "2i", 0.2988, 0.968, 0.4241], ["H", "2i", 0.3418, 0.5094, 0.5876], ["H", "2i", 0.3509, 0.4163, 0.835], ["H", "2i", 0.3565, 0.7551, 0.3803], ["H", "2i", 0.4478, 0.7827, 0.5021], ["H", "2i", 0.4926, 0.5112, 0.8804], ["O", "2i", 0.1106, 0.8535, 0.6145], ["O", "2i", 0.2262, 0.2888, 0.3457], ["O", "2i", 0.3901, 0.4446, 0.8992], ["O", "2i", 0.4717, 0.4155, 0.3119], ["N", "2i", 0.036, 0.2308, 0.1939], ["N", "2i", 0.0445, 0.711, 0.2455], ["N", "2i", 0.0491, 0.3106, 0.8371], ["N", "2i", 0.1607, 0.3148, 0.0437], ["N", "2i", 0.1918, 0.7813, 0.2168], ["N", "2i", 0.1968, 0.8066, 0.1135], ["N", "2i", 0.3003, 0.9384, 0.7592], ["N", "2i", 0.3219, 0.3678, 0.1809], ["N", "2i", 0.3379, 0.356, 0.2835], ["N", "2i", 0.3437, 0.9359, 0.922], ["N", "2i", 0.4468, 0.0184, 0.7663], ["N", "2i", 0.4714, 0.016, 0.8642], ["S", "2i", 0.1203, 0.7683, 0.5149]], "relaxed_in": "r²SCAN+rVV10", "starting_structure": "a measured one from the Crystallography Open Database"}, "ground_state": {"method": "r²SCAN+rVV10", "program": "dft", "energy_above_hull_meV_per_atom": 336, "magnetic_order": "none"}, "notes_on_the_results": {"notes": ["Without the coupling, neither edge is a threefold level that lies clear of the other bands, so no split-off energy is given."]}, "run_times": {"this_property": ["r²SCAN single point, 2 runs (72 atoms): 16 s (18 k-points) and 46 s (60 k-points) on 16 vCPUs (Intel Xeon).", "r²SCAN single point with band energies, 3 runs (72 atoms, 18 k-points): from 17 s (bands at 15 k-points) to 83 s (bands at 66 k-points) on 16 vCPUs, summing to 2.0 min.", "r²SCAN+SOC single point with band energies (72 atoms, 18 k-points, with a search for the band edges over many further k-points): 54 s on 16 vCPUs (Intel Xeon).", "Together these used 62 vCPU-minutes."]}}